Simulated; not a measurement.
{"formula": "CoPd6Pt", "space_group": "C2/m", "property": "magnetocrystalline anisotropy and orbital moments", "method": {"name": "r²SCAN with spin–orbit coupling, in the projected form, by second variation, summed by tetrahedra", "program": "dft", "known_error": "On 20 ferromagnetic metals in our tests, given their measured structures and orders, it had the measured easy direction for 16 and the anisotropy constant within a factor of two for 10, but another order can reverse its sign. r²SCAN has no unique form for spins that can tilt. On 60 random magnets with small cells, in the DFT code but with smearing, older PAW data and coarser k-meshes, the spin–orbit part in its multicollinear form, which we trust less, differed from the projected form's by a median of 21%, and had the other sign for 6. In the projected form, second variation came within 10% of self-consistent runs for 56 of the 58 of those that had both."}, "notes": ["The anisotropy field is 2K/M, the magnetic hardness is √(K/μ₀M²), and the bound on the energy product is for a coercivity as large as that field.", "With so heavy an element, second variation can be a third off a self-consistent result.", "The anisotropy is for 0 K, and includes the dipolar energy. We haven't tested the orbital moments against measurements.", "An element's sites are numbered as they come in the structure.", "The remaining notes are on the crystal's structure and ground state.", "r²SCAN puts the magnetic metals Cr, Fe and Co too low in energy beside many of their compounds, so one that has been made can seem unstable, most of all where that element is among its competing phases.", "r²SCAN can give a metal moments that are too large, or that the real one lacks, and can choose the wrong order."], "values": {"anisotropy_constant_MJ_per_m3": 1.38, "anisotropy_energy_meV_per_magnetic_atom": 1.0, "easy_axis": "[1 0 0.37]", "hard_axis": "[0.12 0 1]", "direction_is_clear_of_the_k_point_error": true, "anisotropy_field_T": 7.6, "magnetic_hardness_parameter": 2.88, "bound_on_the_energy_product_kJ_per_m3": 41, "spin_magnetisation_T": 0.46, "orbital_moments_μB": {"spins along [1 0 0.37]": {"Co": 0.083, "Pd1": 0.026, "Pd2": 0.034, "Pd3": 0.022, "Pt": 0.167}, "spins along b": {"Co": 0.09, "Pd1": 0.016, "Pd2": 0.026, "Pd3": 0.033, "Pt": 0.166}}}, "structure": {"cell": {"a": 8.679, "b": 3.888, "c": 7.755, "beta": 116.57}, "sites": [["Co", "2a", 0, 0, 0], ["Pd", "4i", 0.2484, 0, 0.3702], ["Pd", "4i", 0.2505, 0, 0.8782], ["Pd", "4i", 0.4993, 0, 0.7566], ["Pt", "2c", 0, 0, 0.5]], "relaxed_in": "r²SCAN", "starting_structure": "a calculated one from the Alexandria database"}, "ground_state": {"method": "r²SCAN", "program": "dft", "energy_above_hull_meV_per_atom": 28, "magnetic_order": "ferromagnetic"}, "notes_on_the_results": {"notes": ["Spin–orbit coupling is added to the collinear state by second variation. In r²SCAN the spin moments within atomic spheres are Co 2.37, Pd1 0.35, Pd2 0.35, Pd3 0.29, Pt 0.42 μB. The magnetic atoms are taken to be those of Co.", "The easiest direction is [1 0 0.37]. Spins along b cost 1.00 meV per magnetic atom more, and along [0.12 0 1], the hardest, 2.18. The barrier between the first two is K = 1.38 MJ/m³, to within about 0.24 from the k-points and how they are summed.", "In meV per magnetic atom, the energy along b less that along [1 0 0.37] is made of +1.36 from spin–orbit coupling in second variation with smearing, −0.35 from removing the smearing and +0.00 from the dipolar fields between the atoms (without a sample's shape). Half the change in each element's spin–orbit energy is Co −0.11, Pd −0.99, Pt +2.21. That splits what two elements cause together equally between them, and would add up to the first part if second order were exact.", "Orbital moments are means over a site's atoms, projected on orthogonalised (Löwdin) atomic orbitals, in second variation, and positive where parallel to the atom's spin.", "The dipolar part is summed over the spin density of the run without spin–orbit coupling. It leaves out each atom's field on itself, taking an atom to be all the points that lie nearest to it.", "In its projected form, r²SCAN sees the spin density only along the direction that is being tested, so a tilt of the spins away from that direction has no exchange field.", "The finest k-mesh has 10,125 points. The directions' energies are summed on it by tetrahedra, which have no smearing but converge more slowly with the k-mesh. The density, the spin and orbital moments and the elements' shares have a Gaussian smearing of 0.1 eV. The PAW data and the cutoff, of 627 eV, are the defaults of the DFT code."]}, "run_times": {"this_property": ["r²SCAN single point (8 atoms, 375 k-points, spin-polarised): 58 s on 8 vCPUs (Intel Xeon).", "NumPy and SciPy, dipolar sum over the spin density: 3 s on 8 vCPUs (Intel Xeon).", "r²SCAN single point with force-theorem magnetic anisotropy, continued from the converged state, 2 runs (8 atoms, 375 k-points, spin-polarised): 4.9 min (3,000-point k-mesh for the non-self-consistent bands) and 11 min (10,125-point k-mesh for the non-self-consistent bands) on 8 vCPUs (Intel Xeon).", "Together these used 2.2 vCPU-hours."]}}